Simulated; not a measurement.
{"formula": "LaCoCuGe2", "space_group": "I-4m2", "property": "magnetocrystalline anisotropy and orbital moments", "method": {"name": "r²SCAN with spin–orbit coupling, in the projected form, by second variation, summed by tetrahedra", "program": "dft", "known_error": "On 20 ferromagnetic metals in our tests, given their measured structures and orders, it had the measured easy direction for 16 and the anisotropy constant within a factor of two for 10, but another order can reverse its sign. r²SCAN has no unique form for spins that can tilt. On 60 random magnets with small cells, in the DFT code but with smearing, older PAW data and coarser k-meshes, the spin–orbit part in its multicollinear form, which we trust less, differed from the projected form's by a median of 21%, and had the other sign for 6. In the projected form, second variation came within 10% of self-consistent runs for 56 of the 58 of those that had both."}, "notes": ["The anisotropy is for 0 K, and includes the dipolar energy. We haven't tested the orbital moments against measurements.", "The remaining notes are on the crystal's structure and ground state.", "r²SCAN puts the magnetic metals Cr, Fe and Co too low in energy beside many of their compounds, so one that has been made can seem unstable, most of all where that element is among its competing phases.", "r²SCAN can give a metal moments that are too large, or that the real one lacks, and can choose the wrong order."], "caution": "Some of these results are doubtful; see the notes after them.", "structure": {"cell": {"a": 4.187, "c": 10.221}, "sites": [["La", "2a", 0, 0, 0], ["Co", "2c", 0, 0.5, 0.25], ["Cu", "2d", 0, 0.5, 0.75], ["Ge", "4e", 0, 0, 0.3722]], "relaxed_in": "r²SCAN", "starting_structure": "a calculated one from the Alexandria database"}, "values": {"anisotropy_constant_MJ_per_m3": -0.003, "anisotropy_energy_meV_per_magnetic_atom": -0.0017, "easy_plane_at_right_angles_to": "c", "direction_is_clear_of_the_k_point_error": false, "spin_magnetisation_T": 0.22, "orbital_moments_μB": {"spins along c": {"Co": 0.078, "Cu": 0.005}, "spins along a": {"Co": 0.081, "Cu": 0.002}}}, "ground_state": {"method": "r²SCAN", "program": "dft", "energy_above_hull_meV_per_atom": 20, "magnetic_order": "ferromagnetic", "kind_of_order_is_decided_in_this_method": false}, "notes_on_the_results": {"notes": ["Spin–orbit coupling is added to the collinear state by second variation. In r²SCAN the spin moments within atomic spheres are Co 1.66, Cu 0.06 μB.", "The spins come out lying in the plane at right angles to c. Along c they cost 0.0017 meV per magnetic atom more, so K = −0.0030 MJ/m³, to within about 0.0021 from the k-points and how they are summed. K is too near its error, so which direction is easier isn't settled.", "In meV per magnetic atom, the energy along a less that along c is made of +0.0015 from spin–orbit coupling in second variation with smearing, +0.0010 from removing the smearing and −0.0041 from the dipolar fields between the atoms (without a sample's shape). Half the change in each element's spin–orbit energy is La +0.0052, Co +0.0003, Cu −0.0118, Ge +0.0075. That splits what two elements cause together equally between them, and would add up to the first part if second order were exact. The shares leave out what removing the smearing adds, so they are at best a rough guide to which element causes the anisotropy.", "Orbital moments are means over a site's atoms, projected on orthogonalised (Löwdin) atomic orbitals, in second variation, and positive where parallel to the atom's spin.", "The anisotropy field 2|K|/M would be 0.0333 T, but no field, magnetic hardness or energy product is given as a value, since K's sign isn't settled.", "The elements' parts nearly cancel, so second variation may be far off a self-consistent result.", "The dipolar part is summed over the spin density of the run without spin–orbit coupling. It leaves out each atom's field on itself, taking an atom to be all the points that lie nearest to it. With touching spheres as the atoms, it would be −0.0051 meV per magnetic atom, in place of −0.0041.", "In its projected form, r²SCAN sees the spin density only along the direction that is being tested, so a tilt of the spins away from that direction has no exchange field.", "The finest k-mesh has 4,096 points. The directions' energies are summed on it by tetrahedra, which have no smearing but converge more slowly with the k-mesh. The density, the spin and orbital moments and the elements' shares have a Gaussian smearing of 0.1 eV. The PAW data and the cutoff, of 561 eV, are the defaults of the DFT code.", "The remaining notes are on the crystal's structure and ground state.", "The magnetic order is undecided, since the lowest states are too close to rank with confidence."]}, "run_times": {"this_property": ["r²SCAN single point (5 atoms, 512 k-points, spin-polarised): 26 s on 4 vCPUs (Intel Xeon).", "NumPy and SciPy, dipolar sum over the spin density: 2 s on 4 vCPUs (Intel Xeon).", "r²SCAN single point with force-theorem magnetic anisotropy, continued from the converged state, 2 runs (5 atoms, 512 k-points, spin-polarised): 40 s and 2.2 min (4,096-point k-mesh for the non-self-consistent bands) on 4 vCPUs (Intel Xeon).", "Together these used 13 vCPU-minutes."]}}